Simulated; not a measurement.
{"formula": "Ir2CuGa2", "space_group": "P4/mbm", "property": "Bader charges", "method": {"name": "r²SCAN, with Bader's analysis of the density", "program": "our DFT code", "known_error": "In our tests on over 100 crystals, our DFT code's and VASP's mean charges of an element differed by 0.01 e in the median, and by about 0.3 e at most, in perchlorates, where our DFT code's match a calculation with all the electrons."}, "notes": ["A Bader charge is not an oxidation state: in a salt it's usually smaller, and in an alloy it also counts how the atoms share the space.", "Our own script averages the atoms' charges, and gives any maximum of the density on a bond between two like atoms of a non-metal or metalloid to those atoms.", "Electrons between the atoms, as in an electride, count as an atom's unless the density has a maximum there.", "The values leave out spin–orbit coupling."], "structure": {"cell": {"a": 7.016, "c": 2.953}, "sites": [["Ir", "4g", 0.148, 0.648, 0], ["Cu", "2a", 0, 0, 0], ["Ga", "4h", 0.3484, 0.8484, 0.5]], "relaxed_in": "r²SCAN", "starting_structure": "a calculated one from the Alexandria database"}, "values": {"mean_charges_e": {"Ir": -0.9, "Cu": 0.28, "Ga": 0.76}, "mean_basin_volumes_Å3": {"Ir": 18.9, "Cu": 13.1, "Ga": 10.9}}, "ground_state": {"method": "r²SCAN", "program": "our DFT code", "energy_above_hull_meV_per_atom": 109, "magnetic_order": "none"}, "run_times": {"this_property": ["Our DFT code, r²SCAN single point with Bader charges (10 atoms, 600 k-points): 36 s on 4 vCPUs (AMD EPYC)."]}}